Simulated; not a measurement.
{"formula": "C4H7Al3FN2O12P3", "space_group": "P-1", "property": "effective masses", "method": {"name": "r²SCAN+rVV10 without spin–orbit coupling or phonons, as the bare bands' conductivity masses, averaged over each edge's carriers at 300 K", "program": "The DFT code and BoltzTraP2 26.3.1"}, "notes": ["A carrier's mass is the harmonic mean over directions.", "The distance to the next band is the least at one k-point, among the states within 0.1 eV of the edge.", "A density-of-states mass gives the effective density of states at 300 K, and can lie under the conductivity mass where a band isn't parabolic.", "Values are capped at 50 mₑ. A heavier mass is only rough, and the interpolation's noise can make it far too light.", "Coordinates of k are in the reciprocal axes of the conventional cell.", "The remaining notes are on the crystal's structure and ground state.", "The gap in r²SCAN+rVV10 is typically 20 to 30% too narrow, by our tests."], "caution": "Some of these results are doubtful; see the notes after them.", "structure": {"cell": {"a": 9.107, "b": 9.139, "c": 9.237, "alpha": 86.78, "beta": 76.8, "gamma": 89.73}, "sites": [["Al", "2i", 0.1093, 0.3816, 0.156], ["Al", "2i", 0.1293, 0.1525, 0.5763], ["Al", "2i", 0.3652, 0.5637, 0.5839], ["C", "2i", 0.2697, 0.8508, 0.0104], ["C", "2i", 0.2915, 0.9209, 0.1303], ["C", "2i", 0.4854, 0.7761, 0.0575], ["C", "2i", 0.4966, 0.9193, 0.2751], ["P", "2i", 0.1227, 0.8164, 0.5971], ["P", "2i", 0.1256, 0.382, 0.8229], ["P", "2i", 0.3323, 0.3503, 0.3523], ["O", "2i", 0.0121, 0.7454, 0.7329], ["O", "2i", 0.0357, 0.5579, 0.1573], ["O", "2i", 0.0483, 0.8265, 0.4631], ["O", "2i", 0.1424, 0.2502, 0.7271], ["O", "2i", 0.1543, 0.9724, 0.6364], ["O", "2i", 0.1482, 0.3223, 0.9754], ["O", "2i", 0.24, 0.502, 0.7611], ["O", "2i", 0.2651, 0.4633, 0.4626], ["O", "2i", 0.2691, 0.7352, 0.5596], ["O", "2i", 0.2709, 0.1961, 0.4172], ["O", "2i", 0.2827, 0.3789, 0.204], ["O", "2i", 0.4951, 0.6527, 0.6886], ["N", "2i", 0.3916, 0.7613, 0.9676], ["N", "2i", 0.427, 0.8728, 0.1572], ["H", "2i", 0.1795, 0.8571, 0.9526], ["H", "2i", 0.2239, 0.9992, 0.1988], ["H", "2i", 0.4165, 0.703, 0.872], ["H", "2i", 0.3864, 0.1151, 0.7501], ["H", "2i", 0.4374, 0.8677, 0.3814], ["H", "2i", 0.49, 1.0379, 0.279], ["H", "2i", 0.4081, 0.2785, 0.95], ["F", "2i", 0.4842, 0.3952, 0.5867]], "relaxed_in": "r²SCAN+rVV10", "starting_structure": "a measured one from the Crystallography Open Database"}, "values": {"electron_mass_mₑ": "over 50", "electron_masses_by_direction_mₑ": {"at 2° from the normal to the ac plane": 31, "at 7° from the normal to the ab plane": "over 50", "at 4° from a": "over 50"}, "electron_density_of_states_mass_mₑ": 14, "effective_density_of_conduction_states_at_300_K_per_cm3": 1.3e+21, "conduction_bottom_at": "zone-boundary point k = (0, 0.5, 0.5)", "distance_to_the_next_conduction_band_eV": 0.13, "hole_mass_mₑ": "over 50", "hole_masses_by_direction_mₑ": {"at 5° from a": "over 50", "at 16° from [01−1]": "over 50", "at 18° from [011]": "over 50"}, "hole_density_of_states_mass_mₑ": 19, "effective_density_of_valence_states_at_300_K_per_cm3": 2.1e+21, "valence_top_at": "zone-boundary point k = (0, 0.5, 0)", "distance_to_the_next_valence_band_eV": 0.23}, "ground_state": {"method": "r²SCAN+rVV10", "program": "dft", "energy_above_hull_meV_per_atom": 90, "magnetic_order": "none"}, "notes_on_the_results": {"notes": ["Electrons, whose edge lies at the zone-boundary point k = (0, 0.5, 0.5): 30.9 mₑ at 2° from the normal to the ac plane, 100 at 7° from the normal to the ab plane and 390 at 4° from a, with a harmonic mean of 67. Their density-of-states mass, with all bands and valleys, is 13.8 mₑ. At the edge's own wavevector, the next band lies 0.21 eV higher. Among the states within 0.1 eV of the edge, that vertical distance falls to about 0.13 eV.", "The valence band comes within 0.02 eV of its top at the zone-boundary point k = (0, 0.5, 0.5) too.", "Holes, whose edge lies at the zone-boundary point k = (0, 0.5, 0): 430 mₑ at 5° from a, 1300 at 16° from [01−1] and 2400 at 18° from [011], with a harmonic mean of 860. Their band comes within 0.02 eV of that edge at the zone-boundary point k = (0, 0.5, 0.5), where the gap counts as direct. Their density-of-states mass, with all bands and valleys, is 19.4 mₑ. At the edge's own wavevector, the next band lies 0.29 eV lower. Among the states within 0.1 eV of the edge, that vertical distance falls to about 0.23 eV.", "A check of the slopes at some points suggests that the interpolation makes the holes about 9% too heavy."], "on_the_method": {"known_error": "We have no test on bands as narrow as its electrons' and holes', whose masses depend strongly on the functional, and whose real carriers often hop as small polarons."}}, "run_times": {"this_property": ["r²SCAN+rVV10 single point with band energies, 5 runs (64 atoms, 18 k-points): from 15 s (bands at 1 k-point) to 1.8 min (bands at 320 k-points) on 16 vCPUs (AMD EPYC), summing to 4.8 min.", "BoltzTraP2, band interpolation and Boltzmann transport (64 atoms, 7 bands, 49 irreducible k-points): 3 s on 4 vCPUs (AMD EPYC).", "Together these used 76 vCPU-minutes."]}}